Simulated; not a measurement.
{"step": "Si2Cl6* → SiCl2SiCl3* + Cl*", "covered_by": "O*, 20 in the cell, or 14.8 a nm²", "face": "Mo₃Si(110)", "about": "Part of a network of reactions for the thermal atomic layer deposition of Mo3Si on itself. The slab was cut from the crystal at rev-vdW-DF2's lattice (a = 4.891 Å), and is 6.7 Å thick, with its lowest 44% of atoms held and Si outermost. In rev-vdW-DF2 it had the lowest surface energy of 15 endings of 5 low-index faces that aren't polar, each in its smallest cell, at chemical potentials midway between those of the film's equilibria with its two neighbouring solids. In rev-vdW-DF2's tests of this slab with Cl, CO and an adatom, a finer k-mesh than the energies' moved an energy of adsorption by up to 0.008 eV (0.5%), a wider cell (where the site was the same) by 0.005 eV (0.3%), and more held layers by 0.05 eV (3.1%), where the percentages are of those energies' mean size.", "method": "Plane-wave PAW DFT in our DFT code. rev-vdW-DF2 made the structures and vibrations, from starts that learned potentials proposed, and r²SCAN+rVV10, optB88-vdW and RPBE are single points on those structures. optB88-vdW is close kin to rev-vdW-DF2, so their agreement shows little. RPBE has no dispersion, so it binds large fragments too weakly, to the slab and to each other. A star marks what is adsorbed. Energies are electronic, with no zero-point energy unless they say so. PET-MAD ran with D3 dispersion. The slab is Mo48Si24, with its lowest 32 atoms held, in a cell of 1.35 nm² by 27.5 Å, with a dipole correction. Its k-mesh is 2×2 shifted for structures and 3×3 shifted for energies, which are extrapolated from a Gaussian smearing of 0.2 eV. Each energy had a search for lower electronic states. rev-vdW-DF2's also tested for a magnet, and the other methods have spin only where it found one. In a bond or a structure the slab's atoms are marked (s) and the layer's (l), and z is from the slab's highest atom under the layer alone. Atoms count as bonded within 1.22 times the sum of their covalent radii plus 0.1 Å, and hollows of different stacking aren't told apart. Wavenumbers are with the slab held still, so by the reduced mass the stretch of a bond to one of its atoms is too low, by up to about half where that atom is much the lighter. The layer is held still too, so the stretch of a heavy atom's bond to one of its light atoms can be several times too low. The layer's copies are spectators, and whatever the equation names is added to them. Every structure has that same count, which stay whole on the slab but are arranged anew, and its energy is taken against the layer alone, as its own search arranged it, which needn't be the lowest way. What is added can squeeze the spectators into the rest of a small cell, which can cost more than on a wide face at this coverage. Only a metal atom that is added, bare or in a complex, may bond to spectators, and not if one of its ligands is their like. Any other bond to one counts as another species, and so as another step. Whether such a layer would form, or last at a process's temperature, isn't tested here. Each reactant and product is at its lowest found, in a cell of its own with the whole layer. But Si2Cl6* was sought by landing the free molecule, so a lower form may lie behind a barrier. A path may pass through such a form, and the values still count from the given one.", "the_layer_alone_in_rev-vdW-DF2": {"copies_by_their_bonds": {"O to 2 Mo and 1 Si": 14, "O to 1 Mo and 1 Si": 4, "O to 2 Si": 2}, "it_rebuilds_the_face": "It moves atoms of the slab by up to about 1.1 Å."}, "search": "The learned potential PET-MAD began 36 scans and 80 guesses with the bonds half made, tried tops in 240 further arrangements of the spectators, and refined the lowest.", "known_errors": ["Against 15 barriers of small molecules on Ru, Rh, Ir and NiAl, derived from measurements (three are those of functionals that match molecular beams, one of them RPBE), the mean absolute error was 0.41 eV (46% of the mean size) in rev-vdW-DF2, 0.50 (55%) in r²SCAN+rVV10, 0.35 (39%) in optB88-vdW and 0.16 (18%) in RPBE. On average rev-vdW-DF2 put the 7 from the gas 0.56 eV (77%) too low, the 5 splittings on the surface 0.29 eV (31%) too low and the 3 recombinations 0.28 eV (22%) too high. In rev-vdW-DF2, 29 differences between them of over 0.2 eV (0.87 on average) were 58% off, and 86% had the right sign. So rev-vdW-DF2 missed our pass mark (0.2 eV and 25%, with differences under 50% off and 85% right in sign). RPBE met it. Trends between faces are barely tested. No measured case had a halogen, a precursor or a large ligand, or was on Mo or a silicide.", "That check is of clean faces. Among spectators only two values were checked, water's binding among O on Ru and CO's barrier to burning among O on Rh (with 0.44 of a layer, against the measured 0.5), and the mean absolute error was 0.18 eV (20% of the mean size) in rev-vdW-DF2, 0.33 (37%) in r²SCAN+rVV10, 0.18 (21%) in optB88-vdW and 0.27 (30%) in RPBE. These are too few for a pass.", "A lower arrangement may exist. A fragment that is no step's reactant has seldom had such a start.", "Of 161 random states and tops on covered faces, a search twice as long from another seed found one lower by over 0.1 eV for 29 (18%), by 1.12 eV at most, and only a higher one for 25. It found one for 1 of the 2 that had none.", "In 14 random cases with no spin in the narrower cells, VASP's r²SCAN+rVV10 gave the saddles' heights over their two ends within 0.008 eV of this program's on average (1.0% of their mean size), and 0.04 eV at worst."], "outcome": "Its barrier is unknown, which doesn't show that the step is slow. At the top that was found, a spectator had reacted or been pushed off, or an atom of the slab had left its site. That may mean that the layer leaves it no room or reacts with it, or only that the search failed.", "notes": ["Si2Cl6* is bound differently on the clean face (Cl to 1 Mo (×3)), so the two faces' values are of unlike states."], "notes_on_the_results": {"doubts": ["Si2Cl6*, with the layer, moves an atom of the slab by about 1.66 Å, so it doesn't simply lie on the face as that was cut."]}, "run_times": ["a search for a fragment's layers with the learned potential PET-MAD (104 atoms): 3,660 s on 16 vCPUs (AMD EPYC).", "anneals by molecular dynamics, and relaxations with a learned potential, and not DFT (92 atoms): 104 s on one shared H100.", "relaxations with a learned potential, and not DFT (92 atoms): 2 s on one shared H100.", "rev-vdW-DF2 relaxation of a slab in our DFT code, 4 runs (92 atoms): 96 to 143 s each on 16 vCPUs (AMD EPYC, Intel Xeon).", "rev-vdW-DF2 single point on a slab in our DFT code, with a search for lower electronic states, 4 runs (92 to 100 atoms): 25 to 1,088 s each on 16 vCPUs (AMD EPYC, Intel Xeon).", "a search for a fragment's poses with the learned potential PET-MAD (80 atoms): 651 s on 16 vCPUs (AMD EPYC).", "a search for a step's saddles with the learned potential PET-MAD, 2 runs (80 to 100 atoms): 969 to 6,188 s each on 16 vCPUs (AMD EPYC).", "a search for a fragment's poses among spectators with the learned potential PET-MAD (100 atoms): 1,160 s on 16 vCPUs (Intel Xeon).", "rev-vdW-DF2 search for a saddle and its ends in our DFT code, with the learned potential PET-MAD choosing the steps, 2 runs (100 atoms): 1,834 to 4,562 s each on 16 vCPUs (Intel Xeon).", "r²SCAN+rVV10 single point on a slab in our DFT code, with a search for lower electronic states, 2 runs (92 to 100 atoms): 402 to 671 s each on 16 vCPUs (Intel Xeon).", "optB88-vdW single point on a slab in our DFT code, with a search for lower electronic states, 2 runs (92 to 100 atoms): 69 to 116 s each on 16 vCPUs (AMD EPYC, Intel Xeon).", "RPBE single point on a slab in our DFT code, with a search for lower electronic states, 2 runs (92 to 100 atoms): 80 to 143 s each on 16 vCPUs (Intel Xeon).", "rev-vdW-DF2 relaxation of a held top in our DFT code, with the learned potential PET-MAD choosing the steps (100 atoms): 942 s on 16 vCPUs (Intel Xeon).", "rev-vdW-DF2 force constants of an adsorbate by finite differences in our DFT code, 2 runs (100 atoms): 646 to 1,125 s each on 16 vCPUs (Intel Xeon)."]}